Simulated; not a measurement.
{"formula": "C22H28N2O4", "space_group": "P-1", "property": "band gap", "method": {"name": "HSE06, without phonons or spin–orbit coupling, but for the values that name the coupling", "program": "dft", "known_error": ""}, "notes": ["Coordinates of k are in the reciprocal axes of the conventional cell."], "structure": {"cell": {"a": 6.761, "b": 6.849, "c": 10.541, "alpha": 92.81, "beta": 99.28, "gamma": 101.68}, "sites": [["C", "2i", 0.012, 0.1618, 0.3465], ["C", "2i", 0.052, 0.6609, 0.677], ["C", "2i", 0.1042, 0.5003, 0.0399], ["C", "2i", 0.1163, 0.0234, 0.701], ["C", "2i", 0.1532, 0.2936, 0.0363], ["C", "2i", 0.2485, 0.6674, 0.7488], ["C", "2i", 0.2687, 0.5454, 0.4224], ["C", "2i", 0.3084, 0.0308, 0.7719], ["C", "2i", 0.363, 0.7662, 0.4405], ["C", "2i", 0.3775, 0.8539, 0.7964], ["C", "2i", 0.4195, 0.1396, 0.132], ["H", "2i", 0.0395, 0.1876, 0.0766], ["H", "2i", 0.0653, 0.1609, 0.6816], ["H", "2i", 0.1089, 0.5557, 0.1398], ["H", "2i", 0.1616, 0.1657, 0.403], ["H", "2i", 0.1455, 0.2388, 0.9358], ["H", "2i", 0.2242, 0.6025, 0.0027], ["H", "2i", 0.2757, 0.477, 0.5144], ["H", "2i", 0.29, 0.8435, 0.5066], ["H", "2i", 0.3205, -0.0086, 0.1005], ["H", "2i", 0.3453, 0.4663, 0.3585], ["H", "2i", 0.3472, 0.8322, 0.3482], ["H", "2i", 0.4088, 0.1734, 0.8089], ["H", "2i", 0.4524, 0.5373, 0.8243], ["H", "2i", 0.4737, 0.2094, 0.5206], ["O", "2i", 0.0587, 0.5257, 0.3636], ["O", "2i", 0.3079, 0.4954, 0.7692], ["N", "2i", 0.3577, 0.3012, 0.1074]], "relaxed_in": "r²SCAN+rVV10", "starting_structure": "a measured one from the Crystallography Open Database"}, "values": {"band_gap_eV": 3.54, "gap_type": "indirect", "valence_top_at": "zone-boundary point k = (0.5, −0.5, 0)", "conduction_bottom_at": "zone-boundary point k = (0.5, 0, −0.5)", "least_direct_gap_eV": 3.6, "least_direct_gap_at": "zone-boundary point k = (0.5, −0.5, 0)", "band_gap_with_spin_orbit_eV": 3.54}, "ground_state": {"method": "r²SCAN+rVV10", "program": "dft", "energy_above_hull_meV_per_atom": 173, "band_gap_eV": 2.71, "magnetic_order": "none"}, "notes_on_the_results": {"notes": ["Spin–orbit coupling doesn't change the gap in r²SCAN on this structure, and so is taken not to change HSE06's."]}, "run_times": {"this_property": ["HSE06 single point with band energies (56 atoms, 24 k-points, bands at 5 k-points): 24 s on 32 vCPUs (Intel Xeon).", "r²SCAN single point, 2 runs (56 atoms): 7 s (24 k-points) and 16 s (90 k-points) on 16 vCPUs (AMD EPYC).", "r²SCAN single point with band energies, 2 runs (56 atoms, 24 k-points): 8 s (bands at 45 k-points) and 21 s (bands at 111 k-points) on 16 vCPUs (AMD EPYC).", "r²SCAN+SOC single point with band energies (56 atoms, 24 k-points, with a search for the band edges over many further k-points): 25 s on 16 vCPUs (AMD EPYC).", "Together these used 33 vCPU-minutes.", "Of these, the runs added for a study of the band edges with spin–orbit coupling (methods run: r²SCAN, r²SCAN+SOC) used 21 vCPU-minutes.", "A calculation may also rest on runs that weren't added for it."]}}